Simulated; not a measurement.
{"formula": "Cu2GaAlTe4", "space_group": "I-4", "property": "point defect", "of": {"defect": "Te vacancy"}, "method": {"name": "DD-RSH-CAM supercell at one k-point, with the atoms held where r²SCAN+rVV10 left them after a search in PBEsol, and corrected for its size", "program": "VASP 6.6.1, with our DFT code for the band gap and the permittivities, and pydefect 0.10.1 for the correction", "known_error": "Seven anion vacancies' levels were 0.2 eV from measured ones on average."}, "notes": ["Charges from +2 to −4 were calculated, in a supercell of 48 atoms whose images lie 11.2 Å apart. There, at one mean-value k-point, away from Γ, VASP relaxed 21 defect structures with PBEsol, and then, with r²SCAN+rVV10, the best at each charge that the defect held. A relaxation stops, often at its first step in the second functional, once it is predicted to gain under 4 meV more in the first or 8 meV in the second, and that gain is counted. One that runs out of steps may have up to 50 meV left. The size correction (after Kumagai and Oba) uses a static permittivity of 11.4 to 12.0 by axis.", "The remaining notes are on the crystal's structure and ground state.", "r²SCAN+rVV10 puts Cu's and Ag's filled d levels too high, so such a compound's gap is typically 0.6 to 1.1 eV too narrow, and can close.", "With spin–orbit coupling a gap in r²SCAN+rVV10 is usually too narrow, so it needn't be nearer the real one than the gap without."], "caution": "Some of these results are doubtful; see the notes after them.", "structure": {"cell": {"a": 6.009, "c": 11.95}, "sites": [["Cu", "2a", 0, 0, 0], ["Cu", "2c", 0, 0.5, 0.25], ["Ga", "2b", 0, 0, 0.5], ["Al", "2d", 0, 0.5, 0.75], ["Te", "8g", 0.2395, 0.2497, 0.1253]], "relaxed_in": "r²SCAN+rVV10", "starting_structure": "a calculated one from the Open Quantum Materials Database"}, "values": {"host_band_gap_eV": 1.9, "stable_charges": [2, 0, -2], "further_charges_may_be_stable": true, "transition_levels": [{"charges": "+2/0", "above_valence_band_eV": 0.12, "below_conduction_band_eV": 1.78}, {"charges": "0/-2", "above_valence_band_eV": 1.25, "below_conduction_band_eV": 0.65}]}, "ground_state": {"method": "r²SCAN+rVV10", "program": "our DFT code", "energy_above_hull_meV_per_atom": 1, "magnetic_order": "none"}, "notes_on_the_results": {"notes": ["VASP then ran DD-RSH-CAM on seven of the defect's structures and on the perfect cell, with the atoms held. Those are the states that were stable in r²SCAN or might become so, and the hybrid hasn't tested any other charge. The valence-band top is the perfect cell's highest level, moved by r²SCAN's step from its k-point to the true top, and the gap of 1.9 eV is DD-RSH-CAM's by our DFT code. These values leave out spin–orbit coupling, which narrows the ground state's gap by 0.16 eV. DD-RSH-CAM's share of exact exchange falls from 100% at short range to 10% at long range, which is the inverse of the crystal's electronic permittivity, and is half way between at 0.4 Å. In our tests DD-RSH-CAM gives Cu₂O its measured gap, but makes those of CuCl, CuBr and CuI 0.5 to 0.8 eV too wide.", "As the Fermi level rises through the gap, the defect's charge goes from +2 to 0, then −2. (+2/0) lies 0.12 eV above the valence-band top and 1.78 eV below the conduction-band bottom. It takes more than one electron at once (negative U), and there the charge +1 lies 0.98 eV higher. (0/−2) lies 1.25 eV above the valence-band top and 0.65 eV below the conduction-band bottom. It takes more than one electron at once, but there the charge −1 lies 0.08 eV higher, so near that a negative U isn't shown.", "Counting from the valence-band top, the study from r²SCAN+rVV10's energies, in HSE06's gap of 1.6 eV, has (0/−2) at 0.94 eV. That puts (0/−2) 0.65 eV below HSE06's conduction-band bottom.", "At a charge of +2, its 2 nearest Cu (at first 2.56 Å away) move about 0.55 Å outwards, its nearest Al (at first 2.63 Å away) moves about 0.7 Å outwards, and its nearest Ga (at first 2.64 Å away) moves about 0.6 Å outwards. At a charge of 0, its 2 nearest Cu (at first 2.56 Å away) move about 0.55 Å outwards, its nearest Al (at first 2.63 Å away) moves about 0.45 Å inwards, and its nearest Ga (at first 2.64 Å away) moves about 0.65 Å inwards. At a charge of −2, one Cu atom nearby moves 2.1 Å, into the empty site, and then has 1 Ga at 2.33 Å, 1 Cu at 2.38 Å and 1 Al at 2.40 Å, while one other Cu atom moves 1.2 Å.", "That near the valence-band top, and at so high a charge, (+2/0) may not lie in the gap at all, given the error of the correction for the cell's size.", "At a charge of −2 it has in effect become Cu on Te's site beside a vacancy of Cu. No barrier to that change was calculated, so a plain vacancy may persist, with other levels. Only the nearest neighbours are listed, so longer bonds may be left out."]}, "run_times": {"this_property": ["Our DFT code, r²SCAN DFPT permittivity and Born charges with their ground state (8 atoms, 5×5×5 k-mesh, 8×8×8 k-mesh for the density and further k-points of its own for the field's response): 97 s on 16 vCPUs (Intel Xeon).", "Our DFT code, RPA@r²SCAN dielectric matrix at one q-point with its ground state (8 atoms, 4 k-points, 900 empty bands, 150 eV screening cutoff): 25 s on 16 vCPUs (AMD EPYC).", "Our DFT code, DD-RSH-CAM single point (8 atoms, 75 k-points): 68 s on 16 vCPUs (AMD EPYC).", "Our DFT code, DD-RSH-CAM's screened stand-in single point with band energies (8 atoms, 75 k-points, bands at 4 k-points): 2.5 min on 16 vCPUs (AMD EPYC).", "Our DFT code, r²SCAN single point, 2 runs (8 atoms): 13 s (4×4×4 k-mesh) and 22 s (200 k-points) on 4 vCPUs.", "Our DFT code, r²SCAN single point with band energies, 3 runs (8 atoms): from 12 s (5×5×5 k-mesh, bands at 4 k-points) to 27 s (4×4×4 k-mesh, bands at 62 k-points) on 4 vCPUs (AMD EPYC), summing to 55 s.", "Our DFT code, HSE06 single point with band energies (8 atoms, 75 k-points, bands at 4 k-points): 96 s on 16 vCPUs (AMD EPYC).", "Our DFT code, r²SCAN DFPT Γ-point phonons, permittivity and Born charges with their ground state (8 atoms, 5×5×5 k-mesh, 8×8×8 k-mesh for the density and further k-points of its own for the field's response): 89 s on 16 vCPUs (AMD EPYC).", "pydefect, finite-size charge corrections, 29 runs: 2 to 3 s each on 4 vCPUs, summing to 62 s.", "Its runs, timed or not, include those on the perfect crystal, and the semilocal search for the defect's structures."]}}